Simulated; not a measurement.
{"formula": "Tb4IrIn", "space_group": "F-43m", "property": "Bader charges", "method": {"name": "r²SCAN, with Bader's analysis of the density", "program": "our DFT code", "known_error": "In our tests on ten compounds of lanthanides with 4f in the core, our DFT code's charge on the lanthanide was 0.03 to 0.08 e higher than VASP's, and no other element's differed by more."}, "notes": ["Sites are numbered by element in the order of the structure's list, and are given only where an element's atoms differ by 0.05 e or more.", "A Bader charge is not an oxidation state: in a salt it's usually smaller, and in an alloy it also counts how the atoms share the space.", "Our own script averages the atoms' charges, and gives any maximum of the density on a bond between two like atoms of a non-metal or metalloid to those atoms.", "Electrons between the atoms, as in an electride, count as an atom's unless the density has a maximum there.", "The values leave out spin–orbit coupling.", "The remaining notes are on the crystal's structure and ground state.", "Tb is calculated as trivalent, with its 4f electrons held in the core, so their moment and levels are left out. Its PAW file is pslibrary's, regenerated with an added f projector that was set by agreement with VASP.", "The ground state's values with spin–orbit coupling are our DFT code's without it, plus the changes that VASP finds in r²SCAN, since our DFT code can't add it with our PAW files that hold 4f electrons in the core."], "values": {"mean_charges_e": {"Tb": 1.03, "Ir": -2.6, "In": -1.47}, "charges_of_unlike_sites_e": {"Tb1": 1.26, "Tb2": 0.79, "Tb3": 1.11}, "mean_basin_volumes_Å3": {"Tb": 22.7, "Ir": 33.7, "In": 34.5}, "electrons_outside_the_atoms_per_formula_unit": null}, "structure": {"cell": {"a": 13.662}, "sites": [["Tb", "16e", 0.0986, 0.0986, 0.0986], ["Tb", "24f", 0.3096, 0, 0], ["Tb", "24g", 0.559, 0.25, 0.25], ["Ir", "16e", 0.8911, 0.8911, 0.8911], ["In", "16e", 0.3326, 0.3326, 0.3326]], "relaxed_in": "r²SCAN", "starting_structure": "a calculated one from the Materials Project"}, "ground_state": {"method": "r²SCAN", "program": "our DFT code", "energy_above_hull_meV_per_atom": 0, "magnetic_order_without_4f_moments": "none"}, "notes_on_the_results": {"notes": ["The density has maxima away from the nuclei, whose electrons belong to no atom.", "Some maxima of the density away from the nuclei are so faint that a small change of the density could remove them, so we give no value for the electrons outside the atoms. Summed over a formula unit's atoms, the charges equal the number of those electrons, so the mean charges share that doubt.", "The remaining notes are on the crystal's structure and ground state.", "In r²SCAN the crystal came out without moments, but a metal with much Tb can have a lower state with weak 5d moments, as the element has. Its formation energy, and any height above the hull, would then be slightly too high."]}, "run_times": {"this_property": ["Our DFT code, r²SCAN single point with Bader charges (24 atoms, 5×5×5 k-mesh): 86 s on 4 vCPUs (AMD EPYC)."]}}